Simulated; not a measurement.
{"formula": "Bi2Te3", "space_group": "R-3m", "property": "a dopant's or impurity's charge states, levels and formation energy", "of": {"defect": "interstitial Cl"}, "series": ["Guests between the atoms in Bi2Te3 (R-3m)", "Cl between the atoms in different crystals"], "results": {"r²SCAN+rVV10": {"method": {"name": "r²SCAN+rVV10 supercell at one k-point, searched from several starting structures in PBEsol, with more supplied afterwards, corrected for its size, and set against HSE06's band edges, with the energies of the states that are stable or nearly so from a larger supercell of 95 atoms at four k-points", "program": "VASP 6.6.1 for the supercells and the alignment of the band edges, and our DFT code for the host's permittivities, gap in HSE06 and competing phases, with our own scripts for the search, the relaxations and the size correction", "known_error": "As it's run here, against 10 measured levels of interstitials (all in Si or Ge), this method was 0.08 eV off on average, or 7% of the gap (18% at worst), where guessing mid-gap is 27% off. Any that it didn't find in the gap (2) count as at its edge. That passed our mark. For impurities of all sorts it missed our pass mark in Ge, since it lacked over a fifth of the levels and it often mistook the change from one guest to another: 29 levels were 24% of the gap off on average, and mostly too high. The tests of the method as it's run here weren't blind: the calculation, and our rules for which values count, were refined after results on those cases had been seen, though nothing was fitted to them. Formation energies were checked only for 8 interstitial 3d metals in Si, and were 0.43 eV (16%) from measured ones on average, and mostly too low.", "formation_energies": "They are VASP's, all lowered by 0.04 eV, which is our DFT code's difference from it on single points at a charge of −1, each with its own elements. That is because VASP's PAW files here are lighter."}, "values": {"host_band_gap_in_HSE06_eV": 0.84, "stable_charges": [3, 1, -1], "further_charges_may_be_stable": true, "transition_levels": [{"charges": "+3/+1", "above_valence_band_eV": 0.16, "below_conduction_band_eV": 0.68}, {"charges": "+1/-1", "above_valence_band_eV": 0.38, "below_conduction_band_eV": 0.46}], "formation_energy_with_fermi_level_at_valence_band_top_eV": {"+3": 1.24, "+2": 1.62, "+1": 1.56, "0": 2.28, "-1": 2.32}, "formation_energy_with_fermi_level_in_mid_gap_eV": 1.9, "growth_for_these_energies": {"favours_the_defect": "most", "chemical_potentials_from_elements_at_0_K_eV": {"Cl": -1.47}, "in_equilibrium_with": ["elemental Te", "solid BiTeCl from the Materials Project"]}}, "bader_charges": {"method": "Bader's partition of r²SCAN+rVV10's density in our DFT code, on VASP's structures and spins, in units of e. They are usually much smaller than formal charges.", "by_the_cell's_charge": {"+3": {"guest": -0.65, "nearest_neighbours": [{"element": "Bi", "count": 3, "mean_charge": 0.87, "in_the_perfect_crystal": 0.74}, {"element": "Te", "count": 1, "mean_charge": 0.13, "in_the_perfect_crystal": -0.42}]}, "+1": {"guest": -0.64, "nearest_neighbours": [{"element": "Bi", "count": 2, "mean_charge": 0.84, "in_the_perfect_crystal": 0.74}, {"element": "Te", "count": 1, "mean_charge": 0.05, "in_the_perfect_crystal": -0.42}]}, "−1": {"guest": -0.71, "nearest_neighbours": [{"element": "Bi", "count": 2, "mean_charge": 0.84, "in_the_perfect_crystal": 0.74}, {"element": "Te", "count": 6, "mean_charge": -0.37, "in_the_perfect_crystal": -0.42}]}}}, "second_code": {"method": "Our DFT code repeated the stable states in r²SCAN+rVV10 as single points on VASP's structures and spins, with its own PAW files and its own energies of the elements. It then searched each for a lower electronic state, with the spin free and the atoms held. The structures, the band edges, any change in a larger supercell and any hydrogen-like estimate are taken from the first calculation, so those aren't checked.", "levels_above_valence_band": {"(+3/+1)": {"VASP_eV": 0.16, "dft_eV": 0.17, "difference_as_percent_of_the_gap": 1.4}, "(+1/−1)": {"VASP_eV": 0.38, "dft_eV": 0.39, "difference_as_percent_of_the_gap": 0.6}}, "formation_energy_from_the_elements_in_mid_gap": {"VASP_eV": 0.47, "dft_eV": 0.43, "difference_as_percent": -8.4}, "search_by_charge": {"+3": "It found no state more than 0.05 eV lower.", "+1": "It found no state more than 0.05 eV lower.", "−1": "It found no state more than 0.05 eV lower."}}}, "HSE06": {"method": {"name": "HSE06 supercell at one k-point, with the atoms relaxed from where r²SCAN+rVV10 left them after a search in PBEsol, and from the structures that were supplied afterwards, and corrected for its size, with r²SCAN+rVV10's changes of energy in a larger supercell of 95 atoms at four k-points", "program": "Our DFT code, after the semilocal runs in VASP 6.6.1, with our own scripts for the search, the relaxations and the size correction", "known_error": "As it's run here, against 9 measured levels of interstitials (all in Si or Ge), this method was 0.13 eV off on average, or 12% of the gap (28% at worst), where guessing mid-gap is 26% off. Any that it didn't find in the gap (2) count as at its edge. That missed our pass mark, since it lacked over a fifth of the levels. It gave no value for 1 more. For impurities of all sorts it missed our pass mark in Ge, since it lacked over a fifth of the levels and it often mistook the change from one guest to another: 30 levels were 24% of the gap off on average, and mostly too high. The tests of the method as it's run here weren't blind: the calculation, and our rules for which values count, were refined after results on those cases had been seen, though nothing was fitted to them."}, "values": {"host_band_gap_eV": 0.86, "stable_charges": [3, 1, -1], "further_charges_may_be_stable": true, "transition_levels": [{"charges": "+3/+1", "above_valence_band_eV": 0.22, "below_conduction_band_eV": 0.65}, {"charges": "+1/-1", "above_valence_band_eV": 0.42, "below_conduction_band_eV": 0.44}]}}, "DD-RSH-CAM": {"method": {"name": "DD-RSH-CAM supercell at one k-point, with the atoms relaxed from where r²SCAN+rVV10 left them after a search in PBEsol, and from the structures that were supplied afterwards, and corrected for its size, with r²SCAN+rVV10's changes of energy in a larger supercell of 95 atoms at four k-points", "program": "Our DFT code, after the semilocal runs in VASP 6.6.1, with our own scripts for the search, the relaxations and the size correction", "known_error": "As it's run here, against 9 measured levels of interstitials (all in Si or Ge), this method was 0.23 eV off on average, or 20% of the gap (54% at worst), and mostly too high, where guessing mid-gap is 26% off. Any that it didn't find in the gap (2) count as at its edge. That missed our pass mark, since it lacked over a fifth of the levels. It gave no value for 1 more. For impurities of all sorts it missed our pass mark in Ge, since it lacked over a fifth of the levels and it often mistook the change from one guest to another: 30 levels were 23% of the gap off on average, and mostly too high. The tests of the method as it's run here weren't blind: the calculation, and our rules for which values count, were refined after results on those cases had been seen, though nothing was fitted to them."}, "values": {"host_band_gap_eV": 0.7, "stable_charges": null, "transition_levels": [{"charges": "+3/+1", "above_valence_band_eV": null, "below_conduction_band_eV": null}, {"charges": "+1/-1", "above_valence_band_eV": null, "below_conduction_band_eV": null}]}}}, "agreement": "The functionals r²SCAN+rVV10 and HSE06 agree that this defect can turn positive (a donor level) or negative (an acceptor level), and that it is stable at a charge of +3, +1 and −1. A level counts here however deep it is, and needn't dope the crystal. Further charges may be stable in each. The defect has no settled list of charges in DD-RSH-CAM. Of the levels that can be compared, (+3/+1) differs most: r²SCAN+rVV10 and HSE06 put it 19% and 26% of the way up their gaps, and differ by 7% of the gap. Levels that aren't settled in DD-RSH-CAM are left out of this comparison, and may differ more. These results aren't independent: they share the structures that were supplied, the hybrids otherwise start from r²SCAN+rVV10's structures and spins, or from each other's, and try no other charge, and r²SCAN+rVV10 takes HSE06's band edges.", "formation_energy_from_the_elements_in_mid_gap": {"about": "The guest comes from its element at 0 K, and any atom that it replaces returns to its own, so no compound limits their chemical potentials. The Fermi level is in the middle of HSE06's gap, and each method has its own lowest charge there. The elements have r²SCAN's structures and magnetic orders in each method, but for weak moments and moves worth under 0.05 eV, and any change that r²SCAN found in a larger supercell is added in each. Unless it's noted otherwise, the r²SCAN and rev-vdW-DF2 values are VASP's, shifted by our DFT code's difference from it on single points in r²SCAN. The HSE06 value comes from the same code and supercells as its levels, with no dispersion forces. The rev-vdW-DF2 value comes from single points in VASP on r²SCAN's structures and spins, at each charge within 0.5 eV of the lowest in r²SCAN. HSE06's and rev-vdW-DF2's formation energies haven't been checked against measurements.", "r²SCAN+rVV10": {"program": "VASP, shifted towards our DFT code", "charge": -1, "energy_eV": 0.43}, "HSE06": {"program": "our DFT code", "charge": -1, "energy_eV": 0.76, "by_charge_with_fermi_level_at_valence_band_top_eV": {"+3": -0.09, "+1": 0.35, "−1": 1.19}}, "rev-vdW-DF2": {"program": "VASP, shifted towards our DFT code", "charge": -1, "energy_eV": 0.44}, "agreement": {"on_the_sign": "they agree", "spread_eV": 0.33, "spread_as_percent_of_the_mean_size": 61}}, "explaining_quantities": {"about": "These are for the first supercell, and the charges that came out stable, except those whose energy is only an estimate. Each functional relaxes from the last one's structure, and stops once it's predicted to gain under 8 meV more (16 in r²SCAN, after its first step), so distances may be a few hundredths of an Å off its own minimum, or still the last one's. One k-point can split bonds that should be equal, by as much as 6% for a soft centre in a narrow gap, and so a splitting of that size doesn't show a real distortion. A guest's move off its site may be false too. Orbitals are Kohn–Sham ones at the supercell's one k-point, which misses the band edges, and count from that functional's own valence-band top with no correction for the cell's charge, so they aren't transition levels. The nearest atoms needn't all be bonded.", "host_band_edges_on_r²SCAN+rVV10's_structure_with_the_mean_potentials_aligned": {"r²SCAN+rVV10": {"valence_band_top_eV": 0.0, "conduction_band_bottom_eV": 0.66}, "HSE06": {"valence_band_top_eV": -0.18, "conduction_band_bottom_eV": 0.66}}, "host_static_permittivity_in_r²SCAN_principal_values": [23.5, 102.9, 102.9], "r²SCAN+rVV10": {"moments_and_shares": "within VASP's atomic spheres", "by_charge": {"+3": {"nearest_atoms_Å": {"Bi": [2.86, 2.9, 3.23], "Te": [3.34]}, "largest_move_of_a_host_atom_Å": 2.87, "the_cell's_moment_μB": 0, "highest_filled_orbital": {"eV": -0.24, "percent_on_the_guest": 2}, "lowest_empty_orbital": {"eV": 0.6, "percent_on_the_guest": 1}}, "+1": {"nearest_atoms_Å": {"Te": [2.59, 3.38], "Bi": [2.63, 3.08]}, "largest_move_of_a_host_atom_Å": 1.28, "the_cell's_moment_μB": 0, "highest_filled_orbital": {"eV": -0.35, "percent_on_the_guest": 1}, "lowest_empty_orbital": {"eV": 1.09, "percent_on_the_guest": 2}}, "-1": {"no_atom_moved_in_this_functional": true, "nearest_atoms_Å": {"Bi": [3.02, 3.05], "Te": [3.15, 3.15, 3.15, 3.15, 3.15, 3.16]}, "largest_move_of_a_host_atom_Å": 0.28, "the_cell's_moment_μB": 0, "highest_filled_orbital": {"eV": -0.21, "percent_on_the_guest": 12}, "lowest_empty_orbital": {"eV": 1.2, "percent_on_the_guest": 1}}}}, "HSE06": {"moments_and_shares": "Hirshfeld's and Voronoi's, in our DFT code", "by_charge": {"+3": {"nearest_atoms_Å": {"Bi": [2.86, 2.9, 3.23], "Te": [3.35]}, "largest_move_of_a_host_atom_Å": 2.88, "the_cell's_moment_μB": 0, "highest_filled_orbital": {"eV": -0.2, "percent_on_the_guest": 2}, "lowest_empty_orbital": {"eV": 0.99, "percent_on_the_guest": 1}}, "+1": {"nearest_atoms_Å": {"Te": [2.58, 3.4], "Bi": [2.63, 3.09]}, "largest_move_of_a_host_atom_Å": 1.3, "the_cell's_moment_μB": 0, "highest_filled_orbital": {"eV": -0.33, "percent_on_the_guest": 1}, "lowest_empty_orbital": {"eV": 1.43, "percent_on_the_guest": 2}}, "-1": {"nearest_atoms_Å": {"Bi": [3.01, 3.05], "Te": [3.16, 3.16, 3.17, 3.17, 3.17, 3.17]}, "largest_move_of_a_host_atom_Å": 0.28, "the_cell's_moment_μB": 0, "highest_filled_orbital": {"eV": -0.21, "percent_on_the_guest": 6}, "lowest_empty_orbital": {"eV": 1.49, "percent_on_the_guest": 1}}}}, "DD-RSH-CAM": {"moments_and_shares": "Hirshfeld's and Voronoi's, in our DFT code", "by_charge": {"+3": {"is_settled": false, "nearest_atoms_Å": {"Bi": [2.86, 2.89, 3.22], "Te": [3.34]}, "largest_move_of_a_host_atom_Å": 2.87, "the_cell's_moment_μB": 0, "highest_filled_orbital": {"eV": -0.26, "percent_on_the_guest": 2}, "lowest_empty_orbital": {"eV": 0.78, "percent_on_the_guest": 1}}, "+1": {"is_settled": false, "nearest_atoms_Å": {"Te": [2.58, 3.39], "Bi": [2.62, 3.09]}, "largest_move_of_a_host_atom_Å": 1.28, "the_cell's_moment_μB": 0, "highest_filled_orbital": {"eV": -0.37, "percent_on_the_guest": 0}, "lowest_empty_orbital": {"eV": 1.21, "percent_on_the_guest": 2}}, "-1": {"is_settled": false, "no_atom_moved_in_this_functional": true, "nearest_atoms_Å": {"Bi": [3.02, 3.05], "Te": [3.15, 3.15, 3.15, 3.15, 3.15, 3.16]}, "largest_move_of_a_host_atom_Å": 0.28, "the_cell's_moment_μB": 0, "highest_filled_orbital": {"eV": -0.25, "percent_on_the_guest": 6}, "lowest_empty_orbital": {"eV": 1.3, "percent_on_the_guest": 1}}}}}, "structure": {"host": {"relaxed_in": "r²SCAN+rVV10", "relaxed_by": "our DFT code", "cell": {"a": 4.395, "c": 31.38}, "sites": [["Bi", "6c", 0, 0, 0.3984], ["Te", "3a", 0, 0, 0], ["Te", "6c", 0, 0, 0.2137]], "starting_structure": "a measured one from the Crystallography Open Database"}, "defect_in_r²SCAN+rVV10": {"supercell_vectors_Å": [[-10.987, 3.806, 0.0], [-2.197, 6.344, -10.46], [-2.197, -8.881, -10.46]], "the_16_nearest_atoms_from_the_guest_by_charge_Å": {"+3": [["Bi", 0.19, -2.54, -1.31], ["Bi", -2.1, 1.49, -1.34], ["Bi", 2.32, 1.33, -1.82], ["Te", 2.69, 1.57, 1.2], ["Te", -1.93, -1.08, -3.31], ["Te", -1.94, -1.01, 3.39], ["Te", -1.93, -3.66, 0.58], ["Te", -4.17, 0.19, 0.52], ["Te", 2.44, -1.2, -3.36], ["Te", 0.19, 2.82, -3.29], ["Te", -1.88, 3.89, 0.57], ["Te", 2.4, -3.64, 0.56], ["Te", 2.49, -1.07, 3.52], ["Te", 0.33, 2.73, 3.5], ["Bi", -4.09, -2.36, -1.18], ["Te", 4.99, -0.06, 0.75]], "+1": [["Te", 0.76, 1.95, 1.53], ["Bi", 0.8, -2.05, -1.43], ["Bi", -1.45, 2.6, -0.8], ["Te", -1.44, -3.0, 0.59], ["Te", -1.41, -0.21, -3.17], ["Te", -1.43, -0.18, 3.58], ["Te", -3.66, 1.05, 0.7], ["Bi", 2.9, 2.44, -0.86], ["Bi", -3.58, -1.5, -1.06], ["Te", 2.91, -2.87, 0.6], ["Te", 2.91, -0.28, -3.12], ["Te", 2.96, -0.32, 3.41], ["Te", 0.75, 3.57, -3.09], ["Te", 5.13, 1.0, 0.69], ["Te", 0.78, 3.74, 3.67], ["Bi", 0.78, 1.08, -5.19]], "-1": [["Bi", 0.0, -0.05, -3.02], ["Bi", -0.01, 0.05, 3.05], ["Te", 0.03, -2.73, 1.57], ["Te", 2.35, -1.42, -1.53], ["Te", -0.05, 2.74, -1.56], ["Te", -2.36, 1.42, 1.54], ["Te", 2.33, 1.48, 1.53], ["Te", -2.34, -1.47, -1.51], ["Te", 4.35, 2.49, -1.47], ["Te", -4.36, -2.49, 1.48], ["Te", 4.37, -2.5, 1.47], ["Te", -4.38, 2.5, -1.45], ["Te", -0.05, -5.12, -1.45], ["Te", 0.04, 5.12, 1.46], ["Bi", 4.42, 0.04, 3.18], ["Bi", -4.43, -0.04, -3.17]]}}}, "notes": {"on all the methods": ["Charges from +3 to −1 were calculated, in a supercell of 50 atoms whose images lie 11.6 Å apart. There, at one mean-value k-point, away from Γ, VASP relaxed 42 defect structures with PBEsol, and then, with r²SCAN+rVV10, the best at each charge that the defect held. A relaxation stops, often at its first step in the second functional, once it is predicted to gain under 4 meV more in the first or 8 meV in the second (16 after its first step), and that gain is counted. One that runs out of steps may have up to 50 meV left. The size correction (after Kumagai and Oba) uses a static permittivity of 23 to 103 by axis. Of the structures in PBEsol, 24 began from random places, at charges of +1 and −1. Where PBEsol left other forms near the best there, the lowest few were relaxed in r²SCAN+rVV10 too. Last, three in PBEsol began from the best structure of a nearby charge. That stage found no clearly lower state that is counted. Since the first supercell's size can decide between close structures, one more of them, at a charge of +1, was relaxed in r²SCAN+rVV10 in a larger one too. No clearly lower state came of that. After all that, two more structures were supplied, since other runs of ours suggested a lower state or a further stable charge. At +3 and +2 there were two that we had reached by relaxations, at this charge or others, from a starting structure with the guest in a host atom's place and that atom beside it. Each was relaxed in r²SCAN+rVV10 in the first supercell and, if it was sound there, in the larger one, which decides. At +3 and +2 it gave the only state that the defect holds by itself in r²SCAN+rVV10. This study's search in PBEsol hadn't reached +3 and +2. Each form that we had reached so was also tried in PBEsol at any nearby charge where it seemed promising, and only the best were supplied.", "But for what was supplied, only its likeliest places and some random ones were calculated, so a lower one may have been missed.", "A guest that takes a host atom's site, and leaves that atom between the others, can count as this defect too, but the search often misses such forms. The values aren't compared with those of the two as separate defects, which may cost less.", "At a charge of +3 it has in effect taken one Te's site in the first supercell, so the atom without a site is the host's.", "Only the nearest neighbours are listed, so longer bonds may be left out.", "Every value leaves out spin–orbit coupling, which in r²SCAN+rVV10 narrows the host's gap by 0.60 eV (88%).", "The host was relaxed with its symmetry kept. On a coarser k-mesh that both codes took, VASP's gap with the supercell's PAW files differs from our DFT code's in HSE06 by −0.060 eV (−7.1%), and in DD-RSH-CAM by −0.023 eV (−3.4%). The conduction-band bottom is set by our DFT code's gap, so depths below it from VASP's cells would change by as much against VASP's own.", "DD-RSH-CAM's share of exact exchange comes from the electronic permittivity in r²SCAN, and wasn't made self-consistent. Fitted to the screening in the random-phase approximation on r²SCAN's bands, its inverse range is 1.16 Å⁻¹.", "Spin–orbit coupling closes the host's gap in r²SCAN, or nearly does, and may invert its bands, so that gap's change may understate how far the edges move.", "The search can still miss a lower structure. In 91 settled defects of a random sample, twelve further random starting structures at each charge that they held lowered the least energy at some Fermi level by over 0.1 eV in 11, in r²SCAN's first supercell. The median of those falls was 0.4 eV (17% of the gap), and the largest 1.9 eV. Counting unstable charges too, 27 of 424 states fell by over 0.1 eV. This record's values include no such further random structures.", "To scale any error here, 0.1 eV is 12% of this crystal's gap in HSE06. The tests and other runs of ours that the methods' notes cite mostly used earlier builds of the programs."], "on r²SCAN+rVV10": ["Aligned by the mean electrostatic potential, HSE06's valence-band top lies 0.18 eV below r²SCAN+rVV10's, and its conduction-band bottom level with r²SCAN+rVV10's, whose gap is 0.66 eV with the supercell's settings. Unless it is said below, a deep level stays put while those edges move, so its depth changes by that edge's shift.", "With r²SCAN+rVV10, VASP also relaxed the states that are stable or nearly so in a larger supercell, of 95 atoms whose images lie 15.2 Å apart, and corrected them likewise. That changed their energies by +0.06 eV at +3, −0.04 eV at +2, +0.25 eV at +1, −0.14 eV at 0 and −0.16 eV at −1. In that cell they and the perfect crystal were last relaxed with four k-points in place of one, which by itself changed their energies by up to 0.24 eV, except that a state with a trapped or a widely spread carrier kept one, and takes that change from a state without it. The results include those changes, while the structures are the first cell's. Any other charge takes the change of the nearest one that was repeated. Counting from the valence-band top, the first cell alone gave (+3/+1) at 0.07 eV; (+1/−1) at 0.59 eV. A still larger cell might move (+1/−1) and the formation energy by up to as much again, either way.", "The level (+3/+1) takes more than one electron at once (negative U), and there the charge +2 lies 0.23 eV higher. The level (+1/−1) takes more than one electron at once (negative U), and there the charge 0 lies 0.34 eV higher.", "At a charge of −1, it has 2 Bi at 3.02 to 3.05 Å and 6 Te at 3.15 Å. At a charge of +1, it has 1 Te at 2.59 Å and 2 Bi at 2.63 to 3.08 Å, and one Te atom has moved 1.3 Å away from it, and two Te have formed a bond of 2.79 Å. At a charge of +3, it has 3 Bi at 2.86 to 3.23 Å and 1 Te at 3.34 Å, and one Te atom has moved 2.9 Å away from it, and two Te have formed a bond of 2.83 Å.", "From its element at 0 K, whatever else that would form, it costs 1.47 eV less.", "That near the valence-band top, and at so high a charge, (+3/+1) may not lie in the gap at all, given the error of the correction for the cell's size. The study stops at a charge of +3, though the defect may have more electrons to lose. So a level may be missing, and the formation energy too high where the Fermi level is low.", "Cl₂ is taken as no richer than at 1000 K and 1 bar, and all else is at 0 K.", "The supercell's shape and volume were held, and the strain around this Cl reaches its images, so the formation energies may be too high or too low.", "The level (+3/+1) lies inside r²SCAN's own valence band, and would leave the gap if it moved with that edge to HSE06's.", "The chemical potentials rest on energies at 0 K in r²SCAN+rVV10, by our DFT code, of the elements, the host and any competing phases, each relaxed within its symmetry and searched for lower magnetic states in small cells. Those phases were picked from lists of known and predicted crystals by earlier calculations and learned potentials' estimates, so one may have been missed. Unmeasured cells that seem to be only the host with a little of the guest weren't counted."], "on HSE06": ["Our DFT code then relaxed the perfect cell and five of the defect's structures in HSE06, on the same lattice but without dispersion forces. The perfect cell's atoms moved by up to 0.03 Å, which gained 0.03 eV, and the defect's structures were given the same moves beforehand. The valence-band top and the gap of 0.86 eV are HSE06's by our DFT code for the crystal's own cell, whose atoms were relaxed likewise, but on a k-mesh and with its symmetry kept. That widened the gap by 0.02 eV.", "At each structure's end our DFT code searched for a lower electronic state, with the net spin free. The atoms were held in that search, so it can miss a state that is lower only once they have moved. For the states that count it found none more than 0.03 eV lower.", "Last, this hybrid relaxed the defect straight from each supplied structure. At +3 and +2 that gave the state that counts, whose gain on relaxing is from there.", "With r²SCAN+rVV10, VASP also relaxed the states that are stable or nearly so in a larger supercell, of 95 atoms whose images lie 15.2 Å apart, and corrected them likewise. That changed their energies by +0.06 eV at +3, −0.04 eV at +2, +0.25 eV at +1, −0.14 eV at 0 and −0.16 eV at −1. In that cell they and the perfect crystal were last relaxed with four k-points in place of one, which by itself changed their energies by up to 0.24 eV, except that a state with a trapped or a widely spread carrier kept one, and takes that change from a state without it. HSE06 wasn't run in that cell, and its energies at those charges are given the same changes. A still larger cell might move a level by up to as much again, either way. Any other charge takes the change of the nearest one that was repeated.", "As the Fermi level rises through the gap, the defect's charge goes from +3 to +1, then −1. (+3/+1) lies 0.22 eV above the valence-band top and 0.65 eV below the conduction-band bottom. It takes more than one electron at once (negative U), and there the charge +2 lies 0.21 eV higher. (+1/−1) lies 0.42 eV above the valence-band top and 0.44 eV below the conduction-band bottom. It takes more than one electron at once (negative U), and there the charge 0 lies 0.36 eV higher.", "Counting from the valence-band top, the study from r²SCAN+rVV10's energies, in HSE06's gap of 0.84 eV on r²SCAN's structure, has (+3/+1) at 0.16 eV; (+1/−1) at 0.38 eV.", "At a charge of −1, it has 2 Bi at 3.01 to 3.05 Å and 6 Te at 3.17 Å. At a charge of +1, it has 1 Te at 2.58 Å and 2 Bi at 2.63 to 3.09 Å, and one Te atom has moved 1.3 Å away from it, and two Te have formed a bond of 2.78 Å. At a charge of +3, it has 3 Bi at 2.86 to 3.23 Å and 1 Te at 3.35 Å, and one Te atom has moved 2.9 Å away from it, and two Te have formed a bond of 2.80 Å.", "The defect's own relaxation in HSE06 gained 0.04 eV at +3, 0.03 eV at +2, 0.02 eV at +1, 0.03 eV at 0 and 0.01 eV at −1.", "That near the valence-band top, and at so high a charge, (+3/+1) may not lie in the gap at all, given the error of the correction for the cell's size. The study stops at a charge of +3, though the defect may have more electrons to lose. So a level may be missing where the Fermi level is low."], "on DD-RSH-CAM": ["Our DFT code then relaxed the perfect cell and five of the defect's structures in DD-RSH-CAM, on the same lattice but without dispersion forces. The perfect cell's atoms hardly moved. The valence-band top and the gap of 0.70 eV are DD-RSH-CAM's by our DFT code for the crystal's own cell, whose atoms were relaxed likewise, but on a k-mesh and with its symmetry kept. That hardly changed the gap. DD-RSH-CAM's share of exact exchange falls from 100% at short range to 4% at long range, which is the inverse of the crystal's electronic permittivity, and is half way between at 0.4 Å.", "At each structure's end our DFT code searched for a lower electronic state, with the net spin free. The atoms were held in that search, so it can miss a state that is lower only once they have moved. For the states that count it found none more than 0.03 eV lower.", "Last, this hybrid relaxed the defect straight from each supplied structure. At +3 and +2 that gave the state that counts, whose gain on relaxing is from there.", "With r²SCAN+rVV10, VASP also relaxed the states that are stable or nearly so in a larger supercell, of 95 atoms whose images lie 15.2 Å apart, and corrected them likewise. That changed their energies by +0.06 eV at +3, −0.04 eV at +2, +0.25 eV at +1, −0.14 eV at 0 and −0.16 eV at −1. In that cell they and the perfect crystal were last relaxed with four k-points in place of one, which by itself changed their energies by up to 0.24 eV, except that a state with a trapped or a widely spread carrier kept one, and takes that change from a state without it. DD-RSH-CAM wasn't run in that cell, and its energies at those charges are given the same changes. A still larger cell might move a level by up to as much again, either way. Any other charge takes the change of the nearest one that was repeated.", "As the Fermi level rises through the gap, the defect's charge seems to go from +3 to +1, then −1. (+3/+1) isn't settled, and came out 0.08 eV above the valence-band top and 0.62 eV below the conduction-band bottom. It takes more than one electron at once (negative U), and there the charge +2 lies 0.22 eV higher. (+1/−1) isn't settled: at a charge of 0, its hole might trap itself in so polar a crystal, and no distortion that would trap it was calculated. Whatever that state's energy, the charges +1 and −1 cross 0.30 eV above the valence-band top and 0.40 eV below the conduction-band bottom, so the acceptor level is at least that deep. The charge of +1 may not be stable at all, since the state at a charge of 0 may lie lower.", "Counting from the valence-band top, the study from r²SCAN+rVV10's energies, in HSE06's gap of 0.8 eV, has (+3/+1) at 0.16 eV; (+1/−1) at 0.38 eV. That puts (+3/+1) 0.68 eV and (+1/−1) 0.46 eV below HSE06's conduction-band bottom.", "At a charge of −1, it has 2 Bi at 3.02 to 3.05 Å and 6 Te at 3.15 Å. At a charge of +1, it has 1 Te at 2.58 Å and 2 Bi at 2.62 to 3.09 Å, and one Te atom has moved 1.3 Å away from it, and two Te have formed a bond of 2.79 Å. At a charge of +3, it has 3 Bi at 2.86 to 3.22 Å and 1 Te at 3.34 Å, and one Te atom has moved 2.9 Å away from it, and two Te have formed a bond of 2.82 Å.", "The defect's own relaxation in DD-RSH-CAM gained 0.02 eV at +3, 0.01 eV at +2, 0.01 eV at +1, 0.02 eV at 0 and 0.00 eV at −1.", "That near the valence-band top, and at so high a charge, (+3/+1) may not lie in the gap at all, given the error of the correction for the cell's size. The study stops at a charge of +3, though the defect may have more electrons to lose. So a level may be missing where the Fermi level is low.", "These further numbers aren't settled. By DD-RSH-CAM's own states, at +3, +2, +1, 0 and −1, (0/−1) lies 0.02 eV inside the valence band. The energy of so spread an electron depends on the cell. At its one k-point, the perfect crystal's lowest empty level lies 0.57 eV above the conduction-band bottom, and the electron gains up to 0.07 eV by exchange with itself."]}, "run_times": ["HSE06 single point, with a search for lower states, in our DFT code (50 atoms): 509 s on 8 vCPUs (Intel Xeon).", "HSE06 relaxation, with a search for lower states, in our DFT code, 4 runs (50 to 51 atoms): 834 to 1,836 s each on 8 vCPUs (Intel Xeon).", "HSE06 band edges of the host in our DFT code (5 atoms): 69 s on 16 vCPUs (Intel Xeon).", "HSE06 relaxation of the host's own cell in our DFT code (5 atoms): 56 s on 8 vCPUs (Intel Xeon).", "HSE06 band edges of the host in our DFT code (5 atoms): 27 s on 8 vCPUs (Intel Xeon).", "DD-RSH-CAM single point, with a search for lower states, in our DFT code (50 atoms): 1,260 s on 8 vCPUs (Intel Xeon).", "DD-RSH-CAM relaxation, with a search for lower states, in our DFT code, 4 runs (50 to 51 atoms): 268 to 1,081 s each on 8 vCPUs (AMD EPYC, Intel Xeon).", "DD-RSH-CAM band edges of the host in our DFT code (5 atoms): 81 s on 16 vCPUs (Intel Xeon).", "DD-RSH-CAM relaxation of the host's own cell in our DFT code (5 atoms): 15 s on 8 vCPUs (AMD EPYC).", "HSE06 relaxation, with a search for lower states, in our DFT code, 2 runs (51 atoms): 16 to 27 s each on one H100.", "DD-RSH-CAM relaxation, with a search for lower states, in our DFT code, 2 runs (51 atoms): 22 to 34 s each on one H100.", "HSE06 single point of a reference in our DFT code (2 atoms): 5 s on 8 vCPUs (AMD EPYC).", "r²SCAN+rVV10 single point, with a search for lower states, in our DFT code, 4 runs (50 to 51 atoms): 56 to 91 s each on 8 vCPUs (AMD EPYC, AMD EPYC 9755, Intel Xeon).", "r²SCAN+rVV10 single point of a reference in our DFT code (2 atoms): 5 s on 8 vCPUs (Intel Xeon)."]}